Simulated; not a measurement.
{"formula": "C18H14MnN8O4", "space_group": "P-1", "property": "lattice thermal conductivity", "of": {"temperature_K": 300}, "method": {"name": "the phonons' Boltzmann equation with three-phonon, four-phonon and isotope scattering but none by spins, and wave-like tunnelling between branches, on forces from r²SCAN+rVV10", "program": "The DFT code, phono3py 4.13 and FourPhonon 1.3, with our own scripts for the force constants", "known_error": "In our tests near 300 K, some in PBEsol, crystals that were too anharmonic for this method or had imaginary modes came out at 0.3 to 4 times the measured value."}, "notes": ["The forces are those of the ferromagnetic state that was calculated, at 0 K. Heat that the spins carry is left out, and so is their scattering of phonons. That scattering would lower the lattice's part, above all where the spins are disordered. In our test at 300 K, MnF₂, MnO and MnTe, and NiO and Fe₂O₃ with a U, came out at 0.7 to 1.4 times their measured conductivities, but Cr₂O₃ at 3.4 times.", "An element's sites are numbered in the order in which the structure lists them.", "Wavevectors q are in the reciprocal axes of the conventional cell.", "The remaining notes are on the crystal's structure and ground state.", "Without a U, the gap in r²SCAN+rVV10 of a compound with moments on an open d shell can be several times too narrow.", "r²SCAN+rVV10 can choose the wrong magnetic order, or give one to a crystal that really has none."], "caution": "Some of these results are doubtful; see the notes after them.", "structure": {"cell": {"a": 8.066, "b": 8.013, "c": 9.123, "alpha": 85.81, "beta": 70.74, "gamma": 68.36}, "sites": [["Mn", "1a", 0, 0, 0], ["C", "2i", 0.0981, 0.4925, 0.6945], ["C", "2i", 0.1852, 0.5665, 0.0523], ["C", "2i", 0.2358, 0.3187, 0.2315], ["C", "2i", 0.2649, 0.5279, 0.5831], ["C", "2i", 0.2849, 0.3921, 0.0843], ["C", "2i", 0.2858, 0.0853, 0.4144], ["C", "2i", 0.36, 0.1656, 0.2791], ["C", "2i", 0.4433, 0.298, 0.9575], ["C", "2i", 0.4471, 0.9106, 0.8007], ["O", "2i", 0.055, 0.0254, 0.2135], ["O", "2i", 0.0699, 0.3894, 0.3402], ["N", "2i", 0.1076, 0.7086, 0.0169], ["N", "2i", 0.2215, 0.0205, 0.5255], ["N", "2i", 0.2863, 0.9756, 0.8656], ["N", "2i", 0.4297, 0.7717, 0.1521], ["H", "2i", 0.0408, 0.9879, 0.6914], ["H", "2i", 0.0805, 0.5235, 0.8141], ["H", "2i", 0.1091, 0.3542, 0.6809], ["H", "2i", 0.1766, 0.9369, 0.214], ["H", "2i", 0.2552, 0.6646, 0.6015], ["H", "2i", 0.2763, 0.5078, 0.4627], ["H", "2i", 0.3925, 0.4332, 0.6026]], "relaxed_in": "r²SCAN+rVV10", "starting_structure": "a measured one from the Crystallography Open Database"}, "values": {"conductivity_W_per_m_K": null}, "ground_state": {"method": "r²SCAN+rVV10", "program": "dft", "energy_above_hull_meV_per_atom": 344, "magnetic_order": "ferromagnetic", "kind_of_order_is_decided_in_this_method": false}, "notes_on_the_results": {"notes": ["The conductivity isn't settled, since the calculation gives its phonons a mean width of 53.6% of their frequencies, counting none as over 100%, which is too wide for the method, whose limit is 8%. That width may be the method's error, since the crystal has stiff bonds, with phonons up to 3527 cm⁻¹, and where such bonds swing, as in a molecular ion, this method can overstate four-phonon scattering. Without four-phonon scattering, whose calculated rates are unsure once they are so high, the mean width would be 5.7%. The fitted force constants give no imaginary phonon.", "The mesh of phonons is too coarse for it. Much of the heat would pass by tunnelling between modes, which this method overestimates in a crystal of weakly bound layers, chains or molecules. The solution itself came to 2.64 W/(m K), as a mean over directions. That and the figures below may be far off, and count as no values. In our tests, crystals that were too anharmonic mostly came out at 0.4 to 0.9 times their measured conductivities, but CuI at 4 times. The force constants were fitted to the forces in 142 randomly displaced supercells, with Born charges found by perturbation theory with PBEsol+U, on the crystal as relaxed in that, with a U of 3.9 eV on Mn.", "By direction, the solution came to 1.87 W/(m K) along a, 2.75 along b and 3.09 along c, and its principal values are 1.76, 2.92 and 3.23. The lowest lies 18° from a. The lowest isn't settled, since much of it is tunnelling between modes, which this method overestimates across weakly bound layers or chains. The middle principal value, 2.92, may be too high, since 97% of it is tunnelling between modes, which this method overestimates across weakly bound chains or molecules.", "The heat capacity is 1.72 MJ/(m³ K). In displacements as large as classical thermal motion's, the cubic forces are 16% of the harmonic ones. The strongest bonds set that figure, which says little of a loosely held atom. Over all the modes, most of which carry little heat, the phonons' widths are on average 53.6% of their frequencies, and would be 5.7% without four-phonon scattering. Four-phonon collisions make 68% of the scattering of those that carry the heat.", "Half of the heat is carried by phonons below 32 cm⁻¹, and nine tenths below 100, in a spectrum that reaches 3527 and whose widest gap runs from 2297 to 3034. Half is carried by free paths of over 1.2 nm, in modes that hold 0.60% of the heat capacity. Half is carried by phonons that are faster than 2.0 km/s, and half by those that live longer than 0.61 ps. These medians follow whichever modes still carry the heat, so more scattering can raise them.", "By frequency, in steps of 20 cm⁻¹ from zero, the shares of the heat are 20, 43, 17, 5, 4, 2, 2, 0, 1 and 1%, with 4% above 200. By branch, counted from the lowest at each wavevector, the first 6 carry 22, 35, 11, 10, 2 and 3%, and the other 129 together 17%.", "These are the 8 modes with the largest shares of the heat on this mesh of 125 wavevectors, each with its number of equivalent wavevectors, its frequency, speed and lifetime, and their joint share: branch 2 at q = (0, 0, 1/5), ×2, 17 cm⁻¹, 2.3 km/s, 4.6 ps, 7.6%; branch 2 at q = (1/5, 1/5, 0), ×2, 23 cm⁻¹, 2.7 km/s, 2.3 ps, 6.1%; branch 2 at q = (1/5, 0, 0), ×2, 23 cm⁻¹, 2.5 km/s, 1.7 ps, 3.8%; branch 1 at q = (1/5, 1/5, 1/5), ×2, 13 cm⁻¹, 2.0 km/s, 2.4 ps, 3.5%; branch 4 at q = (1/5, 1/5, 0), ×2, 45 cm⁻¹, 4.3 km/s, 0.45 ps, 3.1%; branch 2 at q = (1/5, 1/5, 1/5), ×2, 21 cm⁻¹, 2.2 km/s, 1.5 ps, 2.6%; branch 3 at q = (1/5, 0, 1/5), ×2, 36 cm⁻¹, 3.5 km/s, 0.56 ps, 2.5%; branch 2 at q = (0, 1/5, 0), ×2, 17 cm⁻¹, 2.2 km/s, 1.3 ps, 2.5%. The modes nearest Γ also stand for the longer waves that the mesh misses, so their shares, and those of the lowest frequencies, depend on the mesh. The four-phonon rates are sampled at random, so the lifetime and share of a mode that is scattered mostly that way can be far off.", "It would be 10% higher without four-phonon scattering, the same with one isotope of each element, and the same by relaxation times. Tunnelling between modes gives 98% of it, or 2.6 W/(m K), which is left out of the shares of the heat above. In grains of 100 nm, whose walls scatter every phonon, it is 2.64 W/(m K), or 100% as much. That includes 2.6 W/(m K) of tunnelling, which was calculated again with the walls' scattering added to the modes' widths. Of the heat in those grains, tunnelling aside, half is carried below 32 cm⁻¹ and nine tenths below 103, and the lowest three branches carry 67%. Tunnelling isn't calculated again for the mean values without four-phonon scattering and with one isotope of each element, but is held at 2.6 W/(m K).", "By the fitted force constants, the lowest optical mode at Γ is 43 cm⁻¹, with 44% of its kinetic energy on N (20% on N3), 41% on C and 13% on O; and the lowest mode of the waves that double the cell, at q = (0, 1/2, 1/2), is 16 cm⁻¹, with 48% of its kinetic energy on C, 30% on N (12% on N1 and 11% on N2) and 17% on O. Under 40 cm⁻¹ the fit can be off by tens of cm⁻¹, and can hide a weak instability. A mode can be low because its atoms are heavy, so these shares needn't show which atom is held most loosely.", "At 300 K its phonons are strongly damped. Heat then also shifts their frequencies, which is left out, and can change the value by a third or more. The widths and the four-phonon share may be too high, and the conductivity too low, since the crystal has stiff bonds, with phonons up to 3527 cm⁻¹, and where such bonds swing, as in a molecular ion, this method can overstate four-phonon scattering. Hydrogen's zero-point motion is large, and its effect on the force constants is left out. In our test, r²SCAN gave LiH 1.5 times its measured conductivity, and NaH 3 times a pressed pellet's.", "In its harmonic spectrum, by frozen waves, a mode at Γ or on the zone's boundary is too soft, beside the calculation's noise, to be sure of its frequency or that it's real.", "The remaining notes are on the crystal's structure and ground state.", "Its volume ends 8% smaller than in the measured structure from which it began. The calculation leaves out thermal and zero-point expansion.", "The magnetic order is undecided, since the lowest states are too close to rank with confidence. The spins lie 8.0 Å or more apart and hardly couple, so they would be paramagnetic at all but the lowest temperatures.", "The gap depends on the order: in r²SCAN+rVV10 and on the same k-points, another state, with opposed spins and no net moment, has a gap that is 0.07 eV wider."]}, "run_times": {"this_property": ["Drawing of randomly displaced supercells: 16 s on 4 vCPUs (AMD EPYC).", "r²SCAN+rVV10 single point, 146 runs (spin-polarised): from 7 s (135 atoms, 2 k-points) to 1.9 min (225 atoms, 4 k-points) on 16 vCPUs, summing to 83 min.", "PBEsol+U single point (45 atoms, 18 k-points, spin-polarised): 10 s on 16 vCPUs (Intel Xeon).", "PBEsol+U relaxation, 3 runs (45 atoms, spin-polarised): from 24 s (18 k-points, 2 steps) to 1.9 min (18 k-points, 22 steps) on 16 vCPUs (Intel Xeon), summing to 3.1 min.", "PBEsol+U single point with band energies, 2 runs (45 atoms, 72 k-points, spin-polarised): 72 s (bands at 78 k-points) and 74 s (bands at 54 k-points) on 16 vCPUs (Intel Xeon).", "PBEsol+U DFPT permittivity and Born charges with their ground state (45 atoms, 36 k-points, further k-points of its own for the field's response, spin-polarised): 3.4 min on 16 vCPUs (Intel Xeon).", "phono3py and FourPhonon, phonon Boltzmann transport with three-phonon scattering and randomly sampled four-phonon processes, after a fit of force constants to given forces (45 atoms, 125 three-phonon q-points): 92 min on 16 vCPUs (Intel Xeon).", "Together these used 49 vCPU-hours."]}}